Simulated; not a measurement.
{"formula": "MnNiPtAl", "space_group": "F-43m", "property": "plasma frequency and Fermi velocity", "method": {"name": "r²SCAN", "program": "The DFT code and BoltzTraP2 26.3.1", "known_error": "In our tests on 28 metals, its plasma frequencies missed the measured ones by 13% in the median and were mostly too high, most of all in the magnets Fe and FeSn, at 1.7 and 2.6 times the measured."}, "notes": ["BoltzTraP2 interpolated the bands from 145 irreducible k-points. The sums over the Fermi surface are at 300 K, without spin–orbit coupling. The plasma frequency is Drude's, unscreened. All electrons are taken to have one mean free path λ, which isn't calculated. Correlations that make electrons heavier are left out.", "These are the figures of the magnetic order that is given, and can change much with that order.", "The remaining notes are on the crystal's structure and ground state.", "r²SCAN can give a metal moments that are too large, or that the real one lacks, and can choose the wrong order."], "caution": "The crystal's structure or ground state is in some doubt; see the notes after the results.", "values": {"plasma_frequency_eV": 6.73, "rms_fermi_velocity_1e5_m_per_s": 6.18, "resistivity_times_mean_free_path_1e-16_ohm_m2": 7.99, "spin_polarisation_of_current_percent": 52}, "structure": {"cell": {"a": 5.993}, "sites": [["Mn", "4a", 0, 0, 0], ["Ni", "4c", 0.25, 0.25, 0.25], ["Pt", "4d", 0.75, 0.75, 0.75], ["Al", "4b", 0.5, 0.5, 0.5]], "relaxed_in": "r²SCAN", "starting_structure": "a calculated one from the Open Quantum Materials Database"}, "ground_state": {"method": "r²SCAN", "program": "dft", "energy_above_hull_meV_per_atom": 28, "magnetic_order": "ferromagnetic"}, "notes_on_the_results": {"notes": ["The mean plasma frequency is 5.86 eV for the majority spin and 3.31 eV for the minority spin, which add in squares. In these sums the two spins have 0.16 and 0.45 states per eV and atom, with root-mean-square velocities of 10.5 and 3.54 × 10⁵ m/s. With one relaxation time, the current's spin polarisation is 52%, in favour of the majority spin.", "The remaining notes are on the crystal's structure and ground state.", "Another structure of this formula, one from Alexandria in space group I-4m2, lies 20 meV per atom below the crystal."]}, "run_times": {"this_property": ["r²SCAN single point with band energies, 3 runs (4 atoms, 16×16×16 k-mesh, spin-polarised): from 29 s (bands at 56 k-points) to 51 s (bands at 320 k-points) on 4 vCPUs (Intel Xeon), summing to 1.8 min.", "BoltzTraP2, band interpolation and Boltzmann transport, 2 runs (4 atoms, 8 bands): 18 s (56 irreducible k-points) and 19 s (145 irreducible k-points) on 4 vCPUs (AMD EPYC).", "Together these used 9.8 vCPU-minutes."]}}